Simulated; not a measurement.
{"formula": "V2Al5Ge5", "space_group": "Cmcm", "property": "surface energy and work function", "of": {"face": "(0 2 1)", "terminations": ["half a plane of Ge, with Al at 0.13 Å and Al at 0.60 Å beneath it as cut", "half a plane of Ge, with Al at 0.60 Å beneath it as cut"]}, "method": {"name": "r²SCAN on a slab", "program": "dft", "known_error": "In our r²SCAN tests, work functions were 0.2 eV too low on average and up to 0.7 (37 faces of 16 crystals), and five elements' mean surface energies within 21% of measurement; compounds' are untested."}, "notes": ["The surface stress is rough: in our test on one face of a metal, it went from 0.8 to 1.9 N/m with the mesh and the thickness.", "The cut leaves half of one plane on each side, and a face that ends in a whole plane can have very different values.", "The slab's two sides differ, so its energy and stress are their means, and any pair of numbers is in the order of the terminations.", "The slab is bare and stoichiometric. A learned potential (PET-OMat) chose its cut and starting positions, from which r²SCAN relaxed it, with its middle held. A reconstruction may have been missed, and no other thickness was tried."], "structure": {"cell": {"a": 5.374, "b": 12.844, "c": 11.378}, "sites": [["V", "8g", 0.2457, 0.1087, 0.25], ["Al", "4c", 0, 0.2884, 0.25], ["Al", "8f", 0, 0.0431, 0.6279], ["Al", "8f", 0, 0.3343, 0.5475], ["Ge", "4c", 0, 0.7782, 0.25], ["Ge", "8f", 0, 0.1566, 0.0569], ["Ge", "8f", 0, 0.4661, 0.1335]], "relaxed_in": "r²SCAN", "starting_structure": "a measured one from the Crystallography Open Database", "slab": {"atoms": 96, "thickness_A": 11.2, "surface_cell": {"a": 10.75, "b": 13.34, "gamma": 78.4}}}, "values": {"mean_surface_energy_J_per_m2": 1.06, "work_function_eV": [4.4, 4.62], "mean_tensile_surface_stress_averaged_over_directions_N_per_m": 1.9, "outer_atoms_move_out_from_slab_middle_A": [{"Ge": 0.26}, {"Ge": 0.06}]}, "ground_state": {"method": "r²SCAN", "program": "dft", "energy_above_hull_meV_per_atom": 60, "magnetic_order": "none"}, "notes_on_the_results": {"notes": ["The cut breaks 19.2 Al–Ge (2.56 to 2.74 Å), 2.8 V–Al (2.73 Å), 1.4 Al–Al (2.78 Å), 1.4 V–Ge (2.64 Å) and 0.7 Ge–Ge (2.65 Å) bonds per nm², for the two new faces together.", "Another cut of this face gives 1.01 J/m², as the mean of its two sides."]}, "run_times": {"this_property": ["The learned potential PET-OMat, first guess at the structure, which DFT may not use (24 atoms): 9 s on 4 vCPUs (Intel Xeon).", "The learned potential PET-OMat, screening and relaxations of candidate slabs, 4 runs: from 60 s (at most 112 atoms, 1 face) to 7.6 min (at most 112 atoms, 13 faces) on 16 vCPUs (AMD EPYC), summing to 13 min.", "r²SCAN relaxation in a fixed cell (24 atoms, 49 k-points, cell with vacuum, 7 steps): 28 s on 16 vCPUs (AMD EPYC).", "r²SCAN single point, 9 runs: from 14 s (24 atoms, 121 k-points, cell with vacuum) to 3.0 min (48 atoms, 360 k-points) on 16 vCPUs, summing to 11 min.", "r²SCAN relaxation in a fixed cell, 4 runs (cell with vacuum): from 18 s (24 atoms, 49 k-points, 9 steps) to 2.7 min (96 atoms, 12 k-points, 8 steps) on 16 vCPUs (AMD EPYC), summing to 5.0 min.", "Together these used 7.9 vCPU-hours.", "These runs were for 5 cuts of its faces together."]}}